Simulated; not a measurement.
{"formula": "TaCoIr", "space_group": "C2/m", "property": "electric field gradients and quadrupole couplings", "method": {"name": "r²SCAN", "program": "dft", "known_error": "These runs use the DFT code's usual PAW data, as the ground state did."}, "notes": ["The gradients are for atoms at rest. Vzz is the tensor's principal value of largest size. A coupling is the size of eQVzz/h, for the isotope's tabulated quadrupole moment Q (Stone, IAEA, INDC(NDS)-0833, 2021). A site's number counts its element's sites in the structure's order.", "Spin–orbit coupling is left out, which can move the gradients at and beside Ta and Ir. In our tests it moved some heavy elements' by next to nothing, and Bi's in Bi₂Se₃ by over half.", "The gradients are those of the magnetic state, whose order, uneven filling of the orbitals or slight distortion can give a site a gradient or an asymmetry that the structure's symmetry forbids. Where it makes a site's atoms differ, the largest is given. An NQR line leaves out the hyperfine field of that order, which would split it.", "The remaining notes are on the crystal's structure and ground state.", "r²SCAN can give a metal moments that are too large, or that the real one lacks, and can choose the wrong order."], "caution": "Some of these results are doubtful; see the notes after them.", "values": {"sites": {"Ta": {"Vzz_1e21_V_per_m2": 4.32, "asymmetry": 0.1, "isotope": "181Ta", "quadrupole_coupling_size_MHz": 331, "highest_NQR_line_MHz": 70.9}, "Co1": {"Vzz_1e21_V_per_m2": 3.94, "asymmetry": 0.03, "isotope": "59Co", "quadrupole_coupling_size_MHz": 40.0, "highest_NQR_line_MHz": 8.58}, "Co2": {"Vzz_1e21_V_per_m2": -1.41, "asymmetry": 0.12, "isotope": "59Co", "quadrupole_coupling_size_MHz": 14.3, "highest_NQR_line_MHz": 3.06}, "Ir": {"Vzz_1e21_V_per_m2": -7.82, "asymmetry": 0.48, "Vzz_axis": "along a", "isotope": "191Ir", "quadrupole_coupling_size_MHz": 154, "highest_NQR_line_MHz": 80.0}}}, "structure": {"cell": {"a": 8.255, "b": 4.113, "c": 5.283, "beta": 102.45}, "sites": [["Ta", "4i", 0.3578, 0, 0.194], ["Co", "2a", 0, 0, 0], ["Co", "2c", 0, 0, 0.5], ["Ir", "4i", 0.3152, 0, 0.6881]], "relaxed_in": "r²SCAN", "starting_structure": "a calculated one from the Alexandria database"}, "ground_state": {"method": "r²SCAN", "program": "dft", "energy_above_hull_meV_per_atom": 0, "magnetic_order": "ferromagnetic"}, "notes_on_the_results": {"notes": ["By Löwdin's projections in the DFT code, Ir's d orbitals hold 7.95 electrons, and dxy + dx²−y² − (dxz + dyz)/2 − dz² is −0.04, with z along the axis of Vzz. These counts move charge from anions to cations, so they compare only between sites with like neighbours, and to about 0.03 electron. A positive imbalance makes Vzz more positive, but uneven p orbitals, which aren't counted, often outweigh it.", "The gradient at Ir is less sure than the known error says.", "At Ta, Co1 and Co2, a coarser mesh of k-points may change the gradient by up to a quarter, or by 0.04 × 10²¹ V/m² where it is small."]}, "run_times": {"this_property": ["r²SCAN single point with electric field gradients (6 atoms, 4,608 k-points, spin-polarised): 3.1 min on 16 vCPUs (Intel Xeon).", "r²SCAN single point with electric field gradients on a coarser k-mesh as a check (6 atoms, 2,160 k-points, spin-polarised): 39 s on 16 vCPUs (Intel Xeon).", "r²SCAN single point (6 atoms, 1,152 k-points, spin-polarised): 60 s on 16 vCPUs (Intel Xeon).", "Together these used 76 vCPU-minutes."]}}